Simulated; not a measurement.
{"series": "Ions by the loss of Me-amd from M(Me-amd), in the gas", "what_changes": "the central atom, M", "about": "These values are gathered from the members' own records, and the series may have further members that aren't given here. A pair of members is compared in the methods that have both. The methods disagree on it if two put it in opposite orders, each by more than any stated margin, and it's otherwise too close to tell if one is within that margin. Signs are counted likewise. A percentage is null where the mean size is within the margin. Agreement between methods doesn't show that they're right.", "quantities": [{"quantity": "the threshold at 0 K of dissociative attachment, with the electron on what is lost, in eV", "methods_and_checks": ["A threshold is the least energy that an electron has to bring for the parts at rest, with no barrier or resonance calculated, and a negative one means that the step gives out energy. Single points in PySCF, in a triple-zeta basis with diffuse functions (quadruple zeta for CCSD(T)), on ωB97X-D3(BJ) structures, with a shared spin–orbit shift and, unless the value is vertical, zero-point energy. A member may never have been made. Each ion has the lowest form that any start reached. Other isomers weren't searched for, and may lie lower. Thresholds of attachment aren't checked against measurements."], "members": [{"member": "e⁻ + Li(Me-amd) → Li + Me-amd⁻", "ωB97M-V": 2.11, "PBE0-D3(BJ)": 1.99, "r²SCAN-D4": 1.96, "B2GP-PLYP-D3(BJ)": 2.06, "CCSD(T)": 2.1}, {"member": "e⁻ + Mo(Me-amd) → Mo + Me-amd⁻", "ωB97M-V": 1.01, "PBE0-D3(BJ)": 0.98, "r²SCAN-D4": 0.91, "B2GP-PLYP-D3(BJ)": 1.12, "CCSD(T)": 1.0}, {"member": "e⁻ + Ru(Me-amd) → Ru + Me-amd⁻", "note": "The doublet of Ru(Me-amd) lies too close to its quartet to be sure of its spin. One determinant may give only part of the spin–orbit lowering of the free Ru, so thresholds that produce it may be too high.", "ωB97M-V": 1.29, "PBE0-D3(BJ)": 1.1, "r²SCAN-D4": 1.14, "B2GP-PLYP-D3(BJ)": 1.19, "CCSD(T)": 1.15}, {"member": "e⁻ + Rh(Me-amd) → Rh + Me-amd⁻", "note": "The triplet of Rh(Me-amd) lies too close to its singlet to be sure of its spin. In the reference determinant of CCSD(T), Rh(Me-amd) is a mixture of spins (⟨S²⟩ is 0.49, against 0.00 for a pure singlet), which makes CCSD(T) and B2GP-PLYP-D3(BJ) less sure. Its own record has more doubts.", "ωB97M-V": 1.33, "PBE0-D3(BJ)": 1.17, "r²SCAN-D4": 1.25, "B2GP-PLYP-D3(BJ)": 1.2, "CCSD(T)": 1.28}, {"member": "e⁻ + Ir(Me-amd) → Ir + Me-amd⁻", "note": "The spin–orbit shift, which is only rough for a transition metal's ions, is 0.36 eV for this value.", "ωB97M-V": 1.24, "PBE0-D3(BJ)": 1.35, "r²SCAN-D4": 1.45, "B2GP-PLYP-D3(BJ)": 1.51, "CCSD(T)": 1.43}, {"member": "e⁻ + Ag(Me-amd) → Ag + Me-amd⁻", "ωB97M-V": 0.34, "PBE0-D3(BJ)": 0.17, "r²SCAN-D4": 0.21, "B2GP-PLYP-D3(BJ)": 0.25, "CCSD(T)": 0.27}, {"member": "e⁻ + Zn(Me-amd) → Zn + Me-amd⁻", "ωB97M-V": -0.56, "PBE0-D3(BJ)": -0.41, "r²SCAN-D4": -0.33, "B2GP-PLYP-D3(BJ)": -0.47, "CCSD(T)": -0.35}, {"member": "e⁻ + Al(Me-amd) → Al + Me-amd⁻", "ωB97M-V": 2.72, "PBE0-D3(BJ)": 2.66, "r²SCAN-D4": 2.6, "B2GP-PLYP-D3(BJ)": 2.68, "CCSD(T)": 2.66}, {"member": "e⁻ + Ga(Me-amd) → Ga + Me-amd⁻", "ωB97M-V": 1.93, "PBE0-D3(BJ)": 1.99, "r²SCAN-D4": 1.97, "B2GP-PLYP-D3(BJ)": 2.05, "CCSD(T)": 1.95}, {"member": "e⁻ + In(Me-amd) → In + Me-amd⁻", "ωB97M-V": 1.53, "PBE0-D3(BJ)": 1.56, "r²SCAN-D4": 1.55, "B2GP-PLYP-D3(BJ)": 1.65, "CCSD(T)": 1.55}], "agreement": {"margin": 0.05, "all methods": {"on_each_member's_sign": {"agree": 10, "disagree": 0}, "on_each_pair's_order": {"agree": 41, "disagree": 1, "too_close_to_tell": 3}}, "PBE0-D3(BJ) against ωB97M-V": {"on_each_member's_sign": {"agree": 10, "disagree": 0}, "on_each_pair's_order": {"agree": 41, "disagree": 1, "too_close_to_tell": 3}, "mean_difference": -0.038, "mean_absolute_difference_as_percent_of_the_mean_size": 7.7, "mean_absolute_difference_in_changes_between_members_as_percent_of_their_mean_size": 13.9}, "r²SCAN-D4 against ωB97M-V": {"on_each_member's_sign": {"agree": 10, "disagree": 0}, "on_each_pair's_order": {"agree": 41, "disagree": 1, "too_close_to_tell": 3}, "mean_difference": -0.023, "mean_absolute_difference_as_percent_of_the_mean_size": 8.7, "mean_absolute_difference_in_changes_between_members_as_percent_of_their_mean_size": 15.2}, "B2GP-PLYP-D3(BJ) against ωB97M-V": {"on_each_member's_sign": {"agree": 10, "disagree": 0}, "on_each_pair's_order": {"agree": 41, "disagree": 1, "too_close_to_tell": 3}, "mean_difference": 0.03, "mean_absolute_difference_as_percent_of_the_mean_size": 8.0, "mean_absolute_difference_in_changes_between_members_as_percent_of_their_mean_size": 14.3}, "CCSD(T) against ωB97M-V": {"on_each_member's_sign": {"agree": 10, "disagree": 0}, "on_each_pair's_order": {"agree": 42, "disagree": 1, "too_close_to_tell": 2}, "mean_difference": 0.01, "mean_absolute_difference_as_percent_of_the_mean_size": 5.5, "mean_absolute_difference_in_changes_between_members_as_percent_of_their_mean_size": 11.8}}}, {"quantity": "the threshold at 0 K of dissociative ionisation, in eV", "methods_and_checks": ["A threshold is the least energy that an electron has to bring for the parts at rest, with no barrier or resonance calculated, and a negative one means that the step gives out energy. Single points in PySCF, in a triple-zeta basis with diffuse functions (quadruple zeta for CCSD(T)), on ωB97X-D3(BJ) structures, with a shared spin–orbit shift and, unless the value is vertical, zero-point energy. A member may never have been made. Each ion has the lowest form that any start reached. Other isomers weren't searched for, and may lie lower. The check that follows covers only the members that are marked as within it. On 16 measured thresholds of dissociative ionisation (of halomethanes, three hydrides and three carbonyls), ωB97M-V is off by a mean of 0.25 eV (2.1%), which passes the limit of 3% that was set beforehand, as do its trends."], "members": [{"member": "e⁻ + Li(Me-amd) → Li⁺ + Me-amd + 2 e⁻", "ωB97M-V": 9.15, "PBE0-D3(BJ)": 9.13, "r²SCAN-D4": 8.92, "B2GP-PLYP-D3(BJ)": 9.3, "CCSD(T)": 9.23}, {"member": "e⁻ + Mo(Me-amd) → Mo⁺ + Me-amd + 2 e⁻", "ωB97M-V": 9.61, "PBE0-D3(BJ)": 9.75, "r²SCAN-D4": 9.96, "B2GP-PLYP-D3(BJ)": 9.87, "CCSD(T)": 9.84}, {"member": "e⁻ + Ru(Me-amd) → Ru⁺ + Me-amd + 2 e⁻", "note": "The doublet of Ru(Me-amd) lies too close to its quartet to be sure of its spin. One determinant may give only part of the spin–orbit lowering of the free Ru⁺, so thresholds that produce it may be too high.", "ωB97M-V": 9.85, "PBE0-D3(BJ)": 9.98, "r²SCAN-D4": 10.22, "B2GP-PLYP-D3(BJ)": 10.12, "CCSD(T)": 10.11}, {"member": "e⁻ + Rh(Me-amd) → Rh⁺ + Me-amd + 2 e⁻", "note": "ωB97M-V is 0.35 eV from CCSD(T) for this value, so the main value is unsure. CCSD(T) is unsure, since its triples move it by 0.64 eV for this value. Its own record has more doubts.", "ωB97M-V": 10.12, "PBE0-D3(BJ)": 10.27, "r²SCAN-D4": 10.52, "B2GP-PLYP-D3(BJ)": 10.38, "CCSD(T)": 10.47}, {"member": "e⁻ + Ir(Me-amd) → Ir⁺ + Me-amd + 2 e⁻", "note": "The methods disagree on the spin of Ir⁺: the triplet is lower in ωB97M-V, by up to 0.13 eV. The relaxed Ir⁺ is taken as the quintet in every method. CCSD(T) is unsure, since its triples move it by 0.76 eV for this value.", "ωB97M-V": 11.78, "PBE0-D3(BJ)": 11.78, "r²SCAN-D4": 11.86, "B2GP-PLYP-D3(BJ)": 12.1, "CCSD(T)": 11.85}, {"member": "e⁻ + Ag(Me-amd) → Ag⁺ + Me-amd + 2 e⁻", "ωB97M-V": 9.28, "PBE0-D3(BJ)": 9.38, "r²SCAN-D4": 9.57, "B2GP-PLYP-D3(BJ)": 9.58, "CCSD(T)": 9.58}, {"member": "e⁻ + Zn(Me-amd) → Zn⁺ + Me-amd + 2 e⁻", "ωB97M-V": 10.55, "PBE0-D3(BJ)": 10.46, "r²SCAN-D4": 10.67, "B2GP-PLYP-D3(BJ)": 10.59, "CCSD(T)": 10.78}, {"member": "e⁻ + Al(Me-amd) → Al⁺ + Me-amd + 2 e⁻", "ωB97M-V": 10.07, "PBE0-D3(BJ)": 10.32, "r²SCAN-D4": 10.33, "B2GP-PLYP-D3(BJ)": 10.33, "CCSD(T)": 10.38}, {"member": "e⁻ + Ga(Me-amd) → Ga⁺ + Me-amd + 2 e⁻", "ωB97M-V": 9.52, "PBE0-D3(BJ)": 9.6, "r²SCAN-D4": 9.7, "B2GP-PLYP-D3(BJ)": 9.77, "CCSD(T)": 9.68}, {"member": "e⁻ + In(Me-amd) → In⁺ + Me-amd + 2 e⁻", "ωB97M-V": 8.98, "PBE0-D3(BJ)": 8.95, "r²SCAN-D4": 9.03, "B2GP-PLYP-D3(BJ)": 9.15, "CCSD(T)": 9.06}], "agreement": {"margin": 0.05, "all methods": {"on_each_member's_sign": {"agree": 10, "disagree": 0}, "on_each_pair's_order": {"agree": 43, "disagree": 1, "too_close_to_tell": 1}}, "PBE0-D3(BJ) against ωB97M-V": {"on_each_member's_sign": {"agree": 10, "disagree": 0}, "on_each_pair's_order": {"agree": 44, "disagree": 0, "too_close_to_tell": 1}, "mean_difference": 0.071, "mean_absolute_difference_as_percent_of_the_mean_size": 1.0, "mean_absolute_difference_in_changes_between_members_as_percent_of_their_mean_size": 13.5}, "r²SCAN-D4 against ωB97M-V": {"on_each_member's_sign": {"agree": 10, "disagree": 0}, "on_each_pair's_order": {"agree": 43, "disagree": 1, "too_close_to_tell": 1}, "mean_difference": 0.187, "mean_absolute_difference_as_percent_of_the_mean_size": 2.4, "mean_absolute_difference_in_changes_between_members_as_percent_of_their_mean_size": 24.0}, "B2GP-PLYP-D3(BJ) against ωB97M-V": {"on_each_member's_sign": {"agree": 10, "disagree": 0}, "on_each_pair's_order": {"agree": 44, "disagree": 0, "too_close_to_tell": 1}, "mean_difference": 0.228, "mean_absolute_difference_as_percent_of_the_mean_size": 2.3, "mean_absolute_difference_in_changes_between_members_as_percent_of_their_mean_size": 10.0}, "CCSD(T) against ωB97M-V": {"on_each_member's_sign": {"agree": 10, "disagree": 0}, "on_each_pair's_order": {"agree": 44, "disagree": 0, "too_close_to_tell": 1}, "mean_difference": 0.207, "mean_absolute_difference_as_percent_of_the_mean_size": 2.1, "mean_absolute_difference_in_changes_between_members_as_percent_of_their_mean_size": 13.5}}}, {"quantity": "the threshold at 0 K of dissociative attachment, with the electron on what remains, in eV", "methods_and_checks": ["A threshold is the least energy that an electron has to bring for the parts at rest, with no barrier or resonance calculated, and a negative one means that the step gives out energy. Single points in PySCF, in a triple-zeta basis with diffuse functions (quadruple zeta for CCSD(T)), on ωB97X-D3(BJ) structures, with a shared spin–orbit shift and, unless the value is vertical, zero-point energy. A member may never have been made. Each ion has the lowest form that any start reached. Other isomers weren't searched for, and may lie lower. Thresholds of attachment aren't checked against measurements."], "members": [{"member": "e⁻ + Li(Me-amd) → Li⁻ + Me-amd", "ωB97M-V": 3.33, "PBE0-D3(BJ)": 3.06, "r²SCAN-D4": 3.09, "B2GP-PLYP-D3(BJ)": 3.41, "CCSD(T)": 3.23}, {"member": "e⁻ + Mo(Me-amd) → Mo⁻ + Me-amd", "ωB97M-V": 2.08, "PBE0-D3(BJ)": 2.21, "r²SCAN-D4": 2.16, "B2GP-PLYP-D3(BJ)": 2.33, "CCSD(T)": 2.05}, {"member": "e⁻ + Ru(Me-amd) → Ru⁻ + Me-amd", "note": "The doublet of Ru(Me-amd) lies too close to its quartet to be sure of its spin. One determinant may give only part of the spin–orbit lowering of the free Ru⁻, so thresholds that produce it may be too high.", "ωB97M-V": 2.03, "PBE0-D3(BJ)": 1.89, "r²SCAN-D4": 1.86, "B2GP-PLYP-D3(BJ)": 2.11, "CCSD(T)": 1.87}, {"member": "e⁻ + Rh(Me-amd) → Rh⁻ + Me-amd", "note": "The triplet of Rh(Me-amd) lies too close to its singlet to be sure of its spin. In the reference determinant of CCSD(T), Rh(Me-amd) is a mixture of spins (⟨S²⟩ is 0.49, against 0.00 for a pure singlet), which makes CCSD(T) and B2GP-PLYP-D3(BJ) less sure. Its own record has more doubts.", "ωB97M-V": 2.01, "PBE0-D3(BJ)": 1.83, "r²SCAN-D4": 1.8, "B2GP-PLYP-D3(BJ)": 2.01, "CCSD(T)": 1.9}, {"member": "e⁻ + Ir(Me-amd) → Ir⁻ + Me-amd", "ωB97M-V": 1.53, "PBE0-D3(BJ)": 1.51, "r²SCAN-D4": 1.43, "B2GP-PLYP-D3(BJ)": 1.79, "CCSD(T)": 1.53}, {"member": "e⁻ + Ag(Me-amd) → Ag⁻ + Me-amd", "ωB97M-V": 0.93, "PBE0-D3(BJ)": 0.62, "r²SCAN-D4": 0.56, "B2GP-PLYP-D3(BJ)": 0.88, "CCSD(T)": 0.74}, {"member": "e⁻ + Al(Me-amd) → Al⁻ + Me-amd", "ωB97M-V": 4.09, "PBE0-D3(BJ)": 3.73, "r²SCAN-D4": 3.59, "B2GP-PLYP-D3(BJ)": 4.15, "CCSD(T)": 3.98}, {"member": "e⁻ + Ga(Me-amd) → Ga⁻ + Me-amd", "note": "One determinant may give only part of the spin–orbit lowering of the free Ga⁻, so thresholds that produce it may be too high.", "ωB97M-V": 3.43, "PBE0-D3(BJ)": 3.23, "r²SCAN-D4": 3.11, "B2GP-PLYP-D3(BJ)": 3.65, "CCSD(T)": 3.45}, {"member": "e⁻ + In(Me-amd) → In⁻ + Me-amd", "note": "One determinant may give only part of the spin–orbit lowering of the free In⁻, so thresholds that produce it may be too high.", "ωB97M-V": 2.97, "PBE0-D3(BJ)": 2.75, "r²SCAN-D4": 2.67, "B2GP-PLYP-D3(BJ)": 3.19, "CCSD(T)": 3.0}], "agreement": {"margin": 0.05, "all methods": {"on_each_member's_sign": {"agree": 9, "disagree": 0}, "on_each_pair's_order": {"agree": 33, "disagree": 0, "too_close_to_tell": 3}}, "PBE0-D3(BJ) against ωB97M-V": {"on_each_member's_sign": {"agree": 9, "disagree": 0}, "on_each_pair's_order": {"agree": 34, "disagree": 0, "too_close_to_tell": 2}, "mean_difference": -0.174, "mean_absolute_difference_as_percent_of_the_mean_size": 8.2, "mean_absolute_difference_in_changes_between_members_as_percent_of_their_mean_size": 14.3}, "r²SCAN-D4 against ωB97M-V": {"on_each_member's_sign": {"agree": 9, "disagree": 0}, "on_each_pair's_order": {"agree": 33, "disagree": 0, "too_close_to_tell": 3}, "mean_difference": -0.237, "mean_absolute_difference_as_percent_of_the_mean_size": 10.2, "mean_absolute_difference_in_changes_between_members_as_percent_of_their_mean_size": 16.1}, "B2GP-PLYP-D3(BJ) against ωB97M-V": {"on_each_member's_sign": {"agree": 9, "disagree": 0}, "on_each_pair's_order": {"agree": 34, "disagree": 0, "too_close_to_tell": 2}, "mean_difference": 0.124, "mean_absolute_difference_as_percent_of_the_mean_size": 5.4, "mean_absolute_difference_in_changes_between_members_as_percent_of_their_mean_size": 11.2}, "CCSD(T) against ωB97M-V": {"on_each_member's_sign": {"agree": 9, "disagree": 0}, "on_each_pair's_order": {"agree": 34, "disagree": 0, "too_close_to_tell": 2}, "mean_difference": -0.0722, "mean_absolute_difference_as_percent_of_the_mean_size": 3.3, "mean_absolute_difference_in_changes_between_members_as_percent_of_their_mean_size": 7.8}}}]}